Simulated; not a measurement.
{"formula": "SrCuZn2F8", "space_group": "Cmmm", "property": "magnetocrystalline anisotropy and orbital moments", "method": {"name": "r²SCAN with spin–orbit coupling", "program": "dft", "known_error": "Our tests hardly cover such a crystal, and so don't give its error."}, "notes": ["These values belong to the calculated collinear order, which may well not be the real one, and another order would have others.", "The finest k-mesh has 216 points, with a smearing of 0.05 eV.", "The anisotropy is for 0 K, and includes the dipolar energy.", "An element's sites are numbered as they come in the structure.", "The remaining notes are on the crystal's structure and ground state.", "In our tests on five chlorides and bromides, the gap in r²SCAN with a U was up to 1.5 eV too narrow. We have tested no fluoride, whose gap may be several eV too narrow.", "r²SCAN+U can choose the wrong magnetic order, or give one to a crystal that really has none."], "caution": "Some of these results are doubtful; see the notes after them.", "values": {"spin_magnetisation_T": 0.07}, "structure": {"cell": {"a": 6.786, "b": 7.208, "c": 6.541}, "sites": [["Sr", "2a", 0, 0, 0], ["Cu", "2d", 0, 0, 0.5], ["Zn", "4l", 0, 0.5, 0.2673], ["F", "4i", 0, 0.332, 0], ["F", "4j", 0, 0.3125, 0.5], ["F", "8o", 0.2033, 0, 0.2907]], "relaxed_in": "r²SCAN+U (U = 3 eV on Cu)", "starting_structure": "a calculated one from the Alexandria database"}, "ground_state": {"method": "r²SCAN+U", "program": "dft", "energy_above_hull_meV_per_atom": 87, "magnetic_order": "ferromagnetic", "kind_of_order_is_decided_in_this_method": false}, "notes_on_the_results": {"notes": ["These values may be far off, even in sign, since it is an insulator whose Cu has 5 of one spin's d orbitals, and 4 of the other's, over 80% full.", "The anisotropy is from self-consistent runs with spin–orbit coupling, since second variation fails for it. In r²SCAN, without the coupling, the spin moments within atomic spheres are Cu 0.79, F3 0.05 μB. This calculation leaves out the U, so its moments and gap differ from the ground state's. Without spin–orbit coupling, and on a rough k-mesh, the gap is about 1.1 eV. With the coupling, the narrowest in the self-consistent runs is 1.08 eV.", "The easiest direction comes out as a. Spins along c cost 0.0111 meV per magnetic atom more, and along b, the hardest, 0.1755. The barrier between the first two is K = 0.0111 MJ/m³. K is less than semilocal functionals usually miss by in an insulator, so which direction is easier isn't settled.", "No orbital moments are given, since they come from second variation, which fails for this crystal.", "The anisotropy field 2|K|/M would be 0.383 T and the hardness 1.62, but no field, magnetic hardness or energy product is given as a value, since K's sign isn't settled.", "The remaining notes are on the crystal's structure and ground state.", "The magnetic order is undecided, since the lowest states are too close to rank with confidence.", "The gap depends on the order: in r²SCAN+U and on the same k-points, another state, with opposed spins and no net moment, has a gap that is 0.12 eV wider."]}, "run_times": {"this_property": ["r²SCAN single point with force-theorem magnetic anisotropy, stopped by an error (12 atoms, 64 k-points, spin-polarised): 16 s on 16 vCPUs (AMD EPYC).", "r²SCAN single point (12 atoms, 64 k-points, spin-polarised): 23 s on 4 vCPUs (AMD EPYC).", "pymatgen, Ewald sums of magnetic dipoles: 1 s on 4 vCPUs (AMD EPYC).", "r²SCAN+SOC single point, 3 runs (12 atoms, 64 k-points): 90 to 96 s each on 4 vCPUs (AMD EPYC), summing to 4.7 min.", "r²SCAN+SOC single point, 3 runs (12 atoms, 216 k-points): 62 to 68 s each on 16 vCPUs (AMD EPYC), summing to 3.2 min.", "Together these used 76 vCPU-minutes."]}}